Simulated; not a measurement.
{"formula": "Sc2Ni15Cu2", "space_group": "R-3m", "property": "Bader charges", "method": {"name": "r²SCAN, with Bader's analysis of the density", "program": "our DFT code", "known_error": "In our tests on over 100 crystals, our DFT code's and VASP's mean charges of an element differed by 0.01 e in the median, and by about 0.3 e at most, in perchlorates, where our DFT code's match a calculation with all the electrons."}, "notes": ["Sites are numbered by element in the order of the structure's list, and are given only where an element's atoms differ by 0.05 e or more.", "A Bader charge is not an oxidation state: in a salt it's usually smaller, and in an alloy it also counts how the atoms share the space.", "Our own script averages the atoms' charges, and gives any maximum of the density on a bond between two like atoms of a non-metal or metalloid to those atoms.", "Electrons between the atoms, as in an electride, count as an atom's unless the density has a maximum there.", "The remaining notes are on the crystal's structure and ground state.", "r²SCAN can give a metal moments that are too large, or that the real one lacks, and can choose the wrong order."], "structure": {"cell": {"a": 8.11, "c": 11.869}, "sites": [["Sc", "6c", 0, 0, 0.3426], ["Ni", "9d", 0.5, 0, 0.5], ["Ni", "18f", 0.3033, 0, 0], ["Ni", "18h", 0.1651, 0.8349, 0.4878], ["Cu", "6c", 0, 0, 0.0997]], "relaxed_in": "r²SCAN", "starting_structure": "a calculated one from the Alexandria database"}, "values": {"mean_charges_e": {"Sc": 1.7, "Ni": -0.23, "Cu": 0.03}, "charges_of_unlike_sites_e": {"Ni1": -0.2, "Ni2": -0.21, "Ni3": -0.27}, "mean_basin_volumes_Å3": {"Sc": 10.7, "Ni": 12.0, "Cu": 11.6}}, "ground_state": {"method": "r²SCAN", "program": "our DFT code", "energy_above_hull_meV_per_atom": 38, "magnetic_order": "ferromagnetic"}, "run_times": {"this_property": ["Our DFT code, r²SCAN single point with Bader charges (19 atoms, 500 k-points, spin-polarised): 45 s on 16 vCPUs (AMD EPYC)."]}}